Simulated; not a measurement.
{"formula": "Ca5Al4", "space_group": "C2/m", "property": "relaxed structure and formation energy", "method": {"name": "r²SCAN", "program": "dft", "known_error": "On alloys and other crystals with few anions or none in our tests, it missed measured formation enthalpies by 0.05 eV per atom and volumes by 1.5% on average. Its competing phases and elements may have used any of our builds. Put on one zero, their energies agreed within 0.13 meV per atom in nine of ten, but about one magnetic run in fifty ended in another state."}, "notes": ["A learned potential took the relaxation's first steps, and DFT finished it. No distortion of lower symmetry was looked for, except any that an order of spins or orbitals brings, so the crystal may be unstable against one.", "The hull is built from a list of measured and predicted phases of these elements, in the same method. Most of those were relaxed by a learned potential and then loosely by DFT, which in a few left the potential's cell as it was.", "The states at the Fermi level are averaged over about 0.1 eV.", "A label such as Ca1 counts that element's sites, in the structure's order.", "The formation energy is relative to fcc Ca and fcc Al.", "Our list of phases has no other structure of this formula, so none was compared."], "values": {"formation_energy_eV_per_atom": -0.208, "energy_above_hull_meV_per_atom": 56, "cohesive_energy_eV_per_atom": 2.96, "band_gap_eV": 0.0, "states_at_fermi_level_per_eV_per_atom": 0.61, "unenhanced_sommerfeld_coefficient_mJ_per_K2_per_mol_of_atoms": 1.44, "density_g_per_cm3": 1.93, "volume_Å3_per_atom": 29.4, "magnetic_order": "none", "dimensions_of_bonding": 3, "is_polar": false, "nearest_neighbours_Å": {"Al–Al": 2.59, "Ca–Al": 3.23}, "neighbours": {"Ca1": "4 Al at 3.24 Å and 8 Ca (4 at 3.58, 2 at 3.90 and 2 at 3.98 Å)", "Ca2": "7 Al at 3.28 to 3.41 Å and 5 Ca at 3.65 to 3.98 Å", "Ca3": "6 Al at 3.23 to 3.42 Å and 4 Ca (2 at 3.58, 1 at 3.65 and 1 at 3.90 Å)", "Al1": "2 Al at 2.59 and 2.66 Å (117° apart) and 7 Ca at 3.26 to 3.40 Å", "Al2": "1 Al at 2.59 Å and 8 Ca at 3.23 to 3.42 Å"}, "lowest_mixture_of_other_formulas": [{"formula": "Ca4Al5", "space_group": "P6_3/mmc", "share_of_atoms": 0.607, "formation_energy_eV_per_atom": -0.315, "structure_is_by_analogy": true}, {"formula": "Ca8Al3", "space_group": "P-1", "share_of_atoms": 0.393, "formation_energy_eV_per_atom": -0.185, "structure_is_from": "the Materials Project"}], "energy_above_that_mixture_meV_per_atom": 56}, "structure": {"cell": {"a": 11.03, "b": 4.848, "c": 10.847, "beta": 114.16}, "sites": [["Ca", "2a", 0, 0, 0], ["Ca", "4i", 0.1039, 0, 0.3973], ["Ca", "4i", 0.2488, 0, 0.8275], ["Al", "4i", 0.3948, 0, 0.382], ["Al", "4i", 0.4425, 0, 0.167]], "relaxed_in": "r²SCAN", "before_relaxation": {"source": "a calculated one from the Alexandria database", "space_group": "C2/m", "cell": {"a": 11.114, "b": 4.814, "c": 10.796, "beta": 113.78}, "sites": [["Ca", "2a", 0, 0, 0], ["Ca", "4i", 0.1048, 0, 0.3971], ["Ca", "4i", 0.248, 0, 0.8271], ["Al", "4i", 0.3943, 0, 0.3836], ["Al", "4i", 0.4442, 0, 0.1664]]}}, "notes_on_the_results": {"notes": ["The relaxed crystal is itself among the listed phases, one from Alexandria.", "No moments survive from a start with parallel spins."]}, "run_times": {"relaxation_and_ground_state": ["The learned potential PET-MAD, first guess at the structure, which DFT may not use (9 atoms): 11 s on 4 vCPUs (Intel Xeon).", "r²SCAN single point, 2 runs (9 atoms): 8 s (128 k-points, light settings) and 20 s (50 k-points, spin-polarised) on 4 vCPUs (AMD EPYC).", "r²SCAN single point, 2 runs (9 atoms): 7 s (128 k-points, spin-polarised, light settings) and 11 s (400 k-points) on 16 vCPUs (AMD EPYC).", "r²SCAN relaxation (9 atoms, 192 k-points, 4 steps): 11 s on 16 vCPUs (AMD EPYC).", "r²SCAN single point with band energies (9 atoms, 192 k-points, bands at 254 k-points): 14 s on 16 vCPUs (AMD EPYC).", "Together these used 14 vCPU-minutes."]}}